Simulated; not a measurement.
{"formula": "BaAu3Ga2", "space_group": "Cmcm", "property": "relaxed structure and formation energy", "method": {"name": "r²SCAN", "program": "our DFT code", "known_error": "On alloys and other crystals with few anions or none in our tests, it missed measured formation enthalpies by 0.05 eV per atom and volumes by 1.5% on average. Its competing phases and elements may have used any of our builds. Put on one zero, their energies agreed within 0.13 meV per atom in nine of ten, but about one magnetic run in fifty ended in another state."}, "notes": ["A learned potential took the relaxation's first steps, and DFT finished it. No distortion of lower symmetry was looked for, except any that an order of spins or orbitals brings, so the crystal may be unstable against one.", "The values with spin–orbit coupling rest on a further run, with no atom moved. All the others leave it out. In our tests on six compounds, our DFT code and VASP differed by 0.01 eV per atom on average in the coupling's effect on the formation energy.", "The hull is built from a list of measured and predicted phases of these elements, in the same method. Most of those were relaxed by a learned potential and then loosely by DFT, which in a few left the potential's cell as it was.", "In our tests the cohesive energies of 22 transition metals missed by 0.4 eV per atom on average, and a compound carries its elements' errors in proportion.", "The states at the Fermi level are averaged over about 0.1 eV.", "A label such as Au1 counts that element's sites, in the structure's order.", "The formation energy is relative to bcc Ba, fcc Au and α-Ga.", "Our list of phases has no other structure of this formula, so none was compared."], "structure": {"cell": {"a": 10.988, "b": 8.527, "c": 5.643}, "sites": [["Ba", "4c", 0, 0.1757, 0.25], ["Au", "4c", 0, 0.5814, 0.25], ["Au", "8g", 0.1919, 0.7961, 0.25], ["Ga", "8e", 0.3041, 0, 0]], "relaxed_in": "r²SCAN", "before_relaxation": {"source": "a calculated one from the Alexandria database", "space_group": "Cmcm", "cell": {"a": 11.011, "b": 8.631, "c": 5.787}, "sites": [["Ba", "4c", 0, 0.1764, 0.25], ["Au", "4c", 0, 0.5783, 0.25], ["Au", "8g", 0.1884, 0.7986, 0.25], ["Ga", "8e", 0.3025, 0, 0]]}}, "values": {"formation_energy_eV_per_atom": -0.591, "energy_above_hull_meV_per_atom": 0, "cohesive_energy_eV_per_atom": 3.59, "band_gap_eV": 0.0, "states_at_fermi_level_per_eV_per_atom": 0.47, "unenhanced_sommerfeld_coefficient_mJ_per_K2_per_mol_of_atoms": 1.1, "density_g_per_cm3": 10.9, "volume_Å3_per_atom": 22.03, "magnetic_order": "none", "formation_energy_with_spin_orbit_eV_per_atom": -0.605, "band_gap_with_spin_orbit_eV": 0.0, "states_at_fermi_level_with_spin_orbit_per_eV_per_atom": 0.46, "dimensions_of_bonding": 3, "is_polar": false, "nearest_neighbours_Å": {"Au–Ga": 2.56, "Ba–Au": 3.46}, "neighbours": {"Ba": "11 Au at 3.46 to 3.86 Å, 8 Ga (4 at 3.78 and 4 at 3.92 Å) and 2 Ba at 4.12 Å", "Au1": "4 Ga at 2.67 Å, 4 Au (2 at 2.79 and 2 at 3.14 Å) and 3 Ba (1 at 3.46 and 2 at 3.50 Å)", "Au2": "4 Ga (2 at 2.56 and 2 at 2.89 Å), 3 Au (1 at 2.79 and 2 at 3.19 Å) and 4 Ba (2 at 3.53, 1 at 3.54 and 1 at 3.86 Å)", "Ga": "6 Au (2 at 2.56, 2 at 2.67 and 2 at 2.89 Å), 2 Ga at 2.82 Å and 4 Ba (2 at 3.78 and 2 at 3.92 Å)"}, "lowest_mixture_of_other_formulas": [{"formula": "BaAu2Ga2", "space_group": "P4/nmm", "share_of_atoms": 0.556, "formation_energy_eV_per_atom": -0.625, "structure_is_by_analogy": true}, {"formula": "BaAu5Ga2", "space_group": "Pnma", "share_of_atoms": 0.444, "formation_energy_eV_per_atom": -0.511, "structure_is_by_analogy": true}], "energy_above_that_mixture_meV_per_atom": -16}, "notes_on_the_results": {"notes": ["The relaxed crystal is itself among the listed phases, one from Alexandria.", "No lower state came from starting with parallel spins."]}, "run_times": {"relaxation_and_ground_state": ["The learned potential PET-MAD, first guess at the structure, which DFT may not use (12 atoms): 14 s on 4 vCPUs (AMD EPYC).", "Our DFT code, r²SCAN single point, 4 runs (12 atoms): from 9 s (128 k-points, light settings) to 33 s (128 k-points, spin-polarised, light settings) on 4 vCPUs (AMD EPYC), summing to 84 s.", "Our DFT code, r²SCAN single point (12 atoms, 360 k-points): 14 s on 16 vCPUs (AMD EPYC).", "Our DFT code, r²SCAN relaxation (12 atoms, 180 k-points, 5 steps): 13 s on 16 vCPUs (AMD EPYC).", "Our DFT code, r²SCAN single point with band energies (12 atoms, 180 k-points, bands at 144 k-points): 23 s on 16 vCPUs (AMD EPYC).", "Our DFT code, r²SCAN single point with density of states (12 atoms, 105 k-points, 840-point k-mesh for the density of states): 18 s on 16 vCPUs (AMD EPYC).", "Our DFT code, r²SCAN+SOC single point with density of states (12 atoms, 105 k-points, 840-point k-mesh for the density of states): 74 s on 16 vCPUs (Intel Xeon).", "Together these used 44 vCPU-minutes."]}}